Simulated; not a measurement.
{"formula": "Cu2ZnGeSe4", "space_group": "I-42m", "property": "Raman spectrum", "method": {"name": "harmonic modes at Γ, from force constants, Born charges and Raman tensors by perturbation theory in r²SCAN, with Placzek's formula for a powder's areas at 532 nm and 300 K, off resonance", "program": "The DFT code, with our own scripts for the modes, their symmetries and their areas", "known_error": "In our tests on 40 insulators, half of 110 measured Raman lines were met within 1.4%, and nine in ten within 7%."}, "notes": ["Strongest means of largest area. Widths aren't calculated, and a narrow line may stand taller.", "Stability away from Γ wasn't calculated.", "The remaining notes are on the crystal's structure and ground state.", "r²SCAN puts Cu's and Ag's filled d levels too high, so such a compound's gap is typically 0.6 to 1.1 eV too narrow, and can close."], "caution": "Some of these results are doubtful; see the notes after them.", "values": {"lines_allowed_by_symmetry": 14, "strongest_line_cm-1": null, "strongest_line_percent_of_area": null, "strongest_line_efficiency_1e-9_per_cm_per_sr": null, "total_efficiency_1e-9_per_cm_per_sr": null, "lines": [{"frequency_cm-1": 63, "symmetry": "E", "area_percent_of_strongest": null, "kinetic_energy_and_motion": "Se 38%, Cu 33%, Zn 23%"}, {"frequency_cm-1": 72, "symmetry": "B1", "area_percent_of_strongest": null, "kinetic_energy_and_motion": "Cu 73%, Se 27%"}, {"frequency_cm-1": 94, "symmetry": "E", "area_percent_of_strongest": null, "kinetic_energy_and_motion": "Cu 44%, Se 37%"}, {"frequency_cm-1": 159, "symmetry": "E", "area_percent_of_strongest": null, "kinetic_energy_and_motion": "Cu 48%, Zn 32%; stretches Cu–Se"}, {"frequency_cm-1": 179, "symmetry": "A1", "area_percent_of_strongest": null, "kinetic_energy_and_motion": "Se 100%"}, {"frequency_cm-1": 191, "symmetry": "E", "area_percent_of_strongest": null, "kinetic_energy_and_motion": "Se 54%, Cu 37%; stretches Cu–Se"}, {"frequency_cm-1": 193, "symmetry": "A1", "area_percent_of_strongest": null, "kinetic_energy_and_motion": "Se 100%"}, {"frequency_cm-1": 198, "symmetry": "E", "area_percent_of_strongest": null, "kinetic_energy_and_motion": "Se 62%, Zn 21%, Cu 17%; stretches Cu–Se"}, {"frequency_cm-1": 215, "symmetry": "B2", "area_percent_of_strongest": null, "kinetic_energy_and_motion": "Se 63%, Zn 37%"}, {"frequency_cm-1": 264, "symmetry": "B2", "area_percent_of_strongest": null, "kinetic_energy_and_motion": "Ge 61%, Se 34%; stretches Ge–Se"}], "other_lines_cm-1": [92, 157, 218, 245], "optical_modes_by_where_symmetry_allows_them": {"Raman": "2A1 + 2B1", "Raman and infrared": "4B2 + 6E", "neither Raman nor infrared": "A2"}, "mean_electronic_permittivity": null}, "structure": {"cell": {"a": 5.578, "c": 11.192}, "sites": [["Cu", "4d", 0, 0.5, 0.25], ["Zn", "2a", 0, 0, 0], ["Ge", "2b", 0, 0, 0.5], ["Se", "8i", 0.245, 0.245, 0.3709]], "relaxed_in": "r²SCAN", "starting_structure": "a calculated one from the Materials Project"}, "ground_state": {"method": "r²SCAN", "program": "dft", "energy_above_hull_meV_per_atom": 8, "magnetic_order": "none"}, "notes_on_the_results": {"notes": ["Of the 14 lines, 10 are described in full.", "In r²SCAN the crystal has almost no gap, so any laser would be in resonance.", "In r²SCAN the gap is only 0.09 eV, which is too small for us to rely on the response to a field.", "The response to a field didn't converge with the k-points.", "The DFT code puts the error of ε∞ at 18.", "In r²SCAN the least direct gap is only 0.09 eV, which is too small for us to rely on a response of third order.", "The program's own bound on the numerical error of the Raman tensors, in r²SCAN, stayed over a quarter of their largest entry on the meshes that were tried. That happens where the bands are light and the gap is narrow, and here the gap on the k-mesh is about 0.1 eV. So the lines' areas, the permittivity and any longitudinal frequency are unsettled, and nothing that rests on them counts as a value.", "By the unsettled areas, the line of largest area, at 179 cm⁻¹ and of symmetry A1, has an efficiency of 122699 × 10⁻⁹ per cm and steradian, and 55% of the area of all the transverse lines. Together, they have 223001 in the same unit.", "The Raman tensors hadn't settled with the k-points and the real-space grids. The DFT code bounds their error by 410% of the largest entry, and a strength goes as their square.", "With a least direct gap of only 0.09 eV in r²SCAN, the Raman strengths are rough, and in our test a gap of 1.2 eV gave ZnO the wrong strongest line. They grow fast as a gap narrows, so any error in the gap shows in them, and a laser of 2.33 eV that is near the real gap, or above it, gives other strengths, by resonance.", "Polar modes are given at their transverse frequencies, with only the Raman area that is scattered near those. Their longitudinal and oblique waves scatter at other frequencies, up to 273 cm⁻¹, and are left out of the lines, the total and the shares."]}, "run_times": {"this_property": ["r²SCAN DFPT Γ-point phonons with their ground state (8 atoms, 600 k-points): 14 min on 16 vCPUs (AMD EPYC).", "r²SCAN DFPT Γ-point phonons, permittivity and Born charges with their ground state (8 atoms, 245 k-points, 672-point k-mesh for the field's response in a reduced basis): 8.9 min on 16 vCPUs (AMD EPYC).", "r²SCAN DFPT permittivity and Born charges with their ground state (8 atoms, 864 k-points, 1,728-point k-mesh for the field's response in a reduced basis): 6.5 min on 16 vCPUs (AMD EPYC).", "r²SCAN DFPT Raman tensors and χ⁽²⁾ with their ground state, 2 runs (8 atoms): 5.4 min (4×4×4 k-mesh, 6×6×6 k-mesh for the field's response in a reduced basis) and 53 min (6×6×6 k-mesh, 1,200-point k-mesh for the field's response in a reduced basis) on 16 vCPUs (AMD EPYC).", "Together these used 24 vCPU-hours."]}}